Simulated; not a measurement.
{"formula": "LaAuSi", "space_group": "P6_3/mmc", "property": "optical response and colour of a metal", "method": {"name": "r²SCAN", "program": "dft", "known_error": "In our tests on 21 metals, its reflectance near 633 nm missed the measured one by 4 percentage points in the median, but by 19 to 28 in copper, TiN and AuAl₂, and in an earlier test by 38 in VN."}, "notes": ["The spectrum is that of independent particles, without local fields or spin–orbit coupling. The free electrons' damping isn't calculated, but taken as 0.1 eV. The transitions between bands are smeared by 0.1 eV, and their lifetimes, which would smooth peaks and dips, are left out.", "A reflectance is a flat surface's at normal incidence, and the colour is that of its mirror reflection in daylight. They and ε are means over polarisations. The film is free-standing and has that mean ε, and the sunlight is AM1.5G. The sphere is far smaller than the wavelength, and a value for a range is a mean over photon energy.", "r²SCAN puts the filled d bands of Au too high, so any transitions from them begin too low, in a true metal by some tenths of an eV. r²SCAN misplaces the f levels of La, so the transitions from or to them are unreliable.", "The lowest plasmon is taken as the first energy at which ε₁ rises through zero with an ε₂ under 2, or under 5 if that zero is sharp. The strongest peak of energy loss can lie far higher. Over 8 eV ε₁ often grazes zero, so the plasmon can be many eV wide, and another zero could have counted. Its energy hasn't been tested against measurement."], "structure": {"cell": {"a": 4.372, "c": 8.481}, "sites": [["La", "2a", 0, 0, 0], ["Au", "2c", "1/3", "2/3", 0.25], ["Si", "2d", "1/3", "2/3", 0.75]], "relaxed_in": "r²SCAN", "starting_structure": "a calculated one, made by putting other elements into a structure from the Materials Project or the Crystallography Open Database and relaxing it with the learned potential PET-OMat"}, "values": {"unscreened_plasma_energy_of_free_electrons_eV": 2.52, "least_unscreened_plasma_energy_over_polarisations_eV": 1.46, "polarisation_of_plasmon_and_onset": "across c", "lowest_plasmon_eV": 13.31, "interband_onset_eV": null, "reflectance_percent": {"450 nm": 38, "550 nm": 37, "633 nm": 40, "650 nm": 40}, "permittivity_at_633_nm": {"ε1": 2.6, "ε2": 11}, "interband_ε2": {"0.5 eV": 19, "0.75 eV": 20, "1 eV": 40, "1.25 eV": 30, "1.5 eV": 23, "2 eV": 11, "3 eV": 12, "5 eV": 9.4}, "colour_CIELAB": {"L*": 68, "a*": 4, "b*": 0, "C*": 4}, "sunlight_absorbed_by_an_opaque_piece_percent": 51, "daylight_through_a_10_nm_film_percent": 39, "width_of_hyperbolic_range_eV": 0.0, "absorption_of_a_small_sphere_in_water_um2_per_um3": {"400 to 700 nm": 17, "700 to 1350 nm": 6.2}, "mean_interband_ε2_from_800_to_2500_nm": 28}, "ground_state": {"method": "r²SCAN", "program": "dft", "energy_above_hull_meV_per_atom": 0, "magnetic_order": "none"}, "notes_on_the_results": {"notes": ["The free electrons' plasma energy is 2.52 eV (2.9 across c and 1.5 along c). The plasmon is given for light polarised across c, where the crystal conducts best. That polarisation's ε₁ first rises through zero at 0.45 eV, but with an ε₂ of 36 that is too damped to count as a plasmon. The lowest zero that is sharp, or has little loss, is the plasmon at 13.31 eV.", "Up to 8 eV, the mean ε₂ of the transitions between bands has local peaks of 42 at 1.0 eV and 11 at 4.0 eV. For light polarised across c, the ε₂ of the transitions between bands is already over 1 at 0.3 eV, the lowest energy that is looked at, so no onset is given. A clear window, in which it stays under 1 just above the plasmon, is looked for only where the plasmon lies under 5 eV.", "The absorption of a small sphere of it in water has no strong, clear peak between 0.5 and 5 eV, but rises to 47 μm² per μm³ by 5 eV. The sphere's plasmon needs ε₁ near −3.5 and a small ε₂.", "From 7.24 eV to 7.95 eV, ε₁ is negative for one polarisation and positive for another, and that is the widest of several such stretches. But to count as hyperbolic it has to be larger in size than ε₂ in both, and no such range is 0.05 eV wide. Within that stretch it comes nearest at 7.80 eV, where ε is −2.1 + 3.7i across c and 1.1 + 4.6i along c."]}, "run_times": {"this_property": ["r²SCAN single point with independent-particle optics (6 atoms, 500 k-points, 64 empty bands): 14 min on 4 vCPUs (AMD EPYC)."]}}